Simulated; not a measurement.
{"material": "AlN with Zn on 6.25% of the cation sites and W on 2.08% of the cation sites, stress-free", "series": ["AlN with 3n Zn on cation sites and n W on cation sites, in a cell of 48 formula units, stress-free: the number n changes"], "method": "Plane-wave PAW DFT in our DFT code, with static nuclei, in a neutral periodic cell of 48 formula units, Al44Zn3WN48. Structures were searched with the learned potential PET-MAD, which also proposed the steps, and relaxed on r²SCAN+rVV10's forces at the k-point (¼, ¼, ¼). Values in r²SCAN, PBEsol and LDA are each relaxed again in that functional, on its own lattice, and HSE06's are single points on the r²SCAN+rVV10 structures. Energies, gaps and charges are taken on four k-points that include Γ, after a search for lower electronic states, which also tries spin in the main method, and in the others if the gap is narrow. A gap is between the last filled and the first empty level there, a defect's included. The smooth cutoff is centred at 570 eV, or 510 eV in HSE06. The cell's size and c/a are free, and it keeps its hexagonal shape. The cations are in one fixed quasi-random arrangement. Coordinations are Hoppe's effective ones, with their weighted bond lengths. The dopants' and vacancies' sites aren't searched again in the reversed state, so it can differ in energy. Uniform reversal is a climbing elastic band on which the columns of atoms along c are held in step. The atoms are otherwise free. A barrier is its top over the starting state. That top wasn't tested for a second unstable direction, so a lower way may lie beside it. The polarisation is half the charge that a reversal moves along c, by Berry phases. Those phases, and the images' and the reversed state's energies, are at (¼, ¼, ¼). The steepest slope is the field along c at which the band's own path would run downhill throughout. Nothing is relaxed in a field, so it only estimates the intrinsic coercive field. Real films switch by nuclei and moving walls, at lower fields. The free path holds no atoms, and its barrier depends on the cell's size. It was searched with PET-MAD, on which its way between the saddles rests. The other methods have only the saddle that is highest in the main one.", "known_errors": ["The checks against measurements give mean differences, for r²SCAN+rVV10 unless another method is named. Our marks were set beforehand. A value's is in brackets, and changes between compositions or stresses have to be within 50% of their size, with 80% going the right way.", "The polarisation, against the remanent one of AlScN, AlBN, AlYN, AlGdN, GaScN and ZnMgO films: 7% off on 15 values (mark 10%); the changes are 37% off; 6 of 6 go the right way. This met our marks.", "The steepest slope of a uniform reversal's energy against its polarisation, in stress-free cells, against alloy films' coercive fields: 4.0 times as large on 9 values (mark 50%). This missed our marks. In clamped AlScN it's 6 times. Films switch by nuclei and moving walls.", "That slope's relative changes, against those of coercive fields: the changes are 39% off; 12 of 14 go the right way. This met our marks.", "Barriers have no measured values. Other dopants weren't checked, nor the effects of vacancies.", "VASP's r²SCAN+rVV10 differs by 1% on 6 barriers (of 228 meV per formula unit on average).", "In undoped crystals, on 24 barriers (of 409 meV per formula unit on average), the differences from the RPA are 3% for r²SCAN+rVV10, 4% for r²SCAN, 8% for PBEsol, 4% for LDA and 2% for HSE06.", "The free path is searched twice, the second time harder, and the lower sound one is kept. ", "Our DFT code warns that the Berry phases' mesh is coarse, but 2×2×4 k-points changed 7 polarisations by 0.2% at most.", "Another quasi-random arrangement of the dopants changed 12 uniform barriers by 4% on average, and 19 meV per formula unit at most."], "starting_state": {"r²SCAN+rVV10": {"a_A": 3.122, "c_A": 4.993, "c_over_a": 1.599, "mean_u": 0.3825, "least_and_most_buckling_of_a_column_A": [0.46, 0.62], "volume_per_cation_site_A3": 21.08, "by_element": {"Al": {"coordination": 4.0, "bond_A": 1.889, "bader_charge_e": 2.5}, "Zn": {"coordination": 3.9, "bond_A": 2.013, "bader_charge_e": 1.1}, "W": {"coordination": 4.0, "bond_A": 1.871, "bader_charge_e": 2.52}, "N": {"coordination": 3.9, "bond_A": 1.894, "bader_charge_e": -2.41}}}, "gap_eV": {"r²SCAN+rVV10": 1.86, "HSE06": 2.77}}, "uniform_reversal": {"by the layered hexagonal structure": {"motion": "Each buckled layer flattens, and buckles the other way.", "barrier_meV_per_formula_unit": {"r²SCAN+rVV10": 207.7, "r²SCAN": 217.2, "PBEsol": 176.5, "LDA": 175.1, "HSE06": 205.8}, "polarisation_uC_per_cm2": {"r²SCAN+rVV10": 133.2, "r²SCAN": 133.0, "PBEsol": 132.1, "LDA": 134.2}, "steepest_slope_as_a_field_there_and_back_MV_per_cm": {"r²SCAN+rVV10": [27.8, 28.7], "r²SCAN": [28.5, 29.7], "PBEsol": [24.1, 24.9], "LDA": [24.3, 25.2]}, "reversed_state's_energy_meV_per_formula_unit": {"r²SCAN+rVV10": -5.7, "r²SCAN": -5.7, "PBEsol": -5.3, "LDA": -5.3}, "r²SCAN+rVV10": {"anions'_mean_travel_against_the_cations_A": 1.176, "effective_charge_of_an_anion_over_that_travel_e": -2.98, "images": {"charge_switched_uC_per_cm2": [0.0, 8.4, 21.5, 41.0, 68.7, 105.1, 131.3, 160.9, 196.5, 224.3, 244.4, 257.8, 266.3], "energy_meV_per_formula_unit": [0.0, 16.6, 63.0, 128.3, 186.5, 207.9, 205.4, 207.4, 187.5, 129.4, 61.2, 11.6, -5.7], "largest_force_left_eV_per_A": 0.06}}, "top": {"r²SCAN+rVV10": {"a_A": 3.283, "c_A": 4.259, "c_over_a": 1.297, "mean_u": 0.477, "least_and_most_buckling_of_a_column_A": [0.07, 0.11], "volume_per_cation_site_A3": 19.87, "by_element": {"Al": {"coordination": 4.4, "bond_A": 1.931, "bader_charge_e": 2.52}, "Zn": {"coordination": 4.4, "bond_A": 2.042, "bader_charge_e": 1.15}, "W": {"coordination": 4.5, "bond_A": 1.927, "bader_charge_e": 2.57}, "N": {"coordination": 4.4, "bond_A": 1.937, "bader_charge_e": -2.44}}}, "gap_eV": {"r²SCAN+rVV10": 1.3, "HSE06": 2.07}}}}, "lowest_free_path_found": {"search": "PET-MAD relaxed 10 paths, towards 1 reversed state. The one that was kept, by its r²SCAN+rVV10 top, began as the route by the layered hexagonal structure, taken by single columns. It has 18 high summits in PET-MAD, of which r²SCAN+rVV10 refined 1.", "barrier_meV_per_formula_unit": {"r²SCAN+rVV10": 77.3, "r²SCAN": 73.5, "PBEsol": 76.3, "LDA": 80.0, "HSE06": 73.3}, "r²SCAN+rVV10": {"barrier_eV_per_cell": 3.71, "barrier_over_the_lowest_uniform_one": 0.37, "columns_at_the_top": {"under a fifth of the way": 8, "on their way": 2, "over four fifths of the way": 14}}, "top": {"r²SCAN+rVV10": {"a_A": 3.131, "c_A": 5.062, "c_over_a": 1.617, "mean_u": 0.5305, "least_and_most_buckling_of_a_column_A": [-0.65, 0.65], "volume_per_cation_site_A3": 21.49, "by_element": {"Al": {"coordination": 3.9, "bond_A": 1.884, "bader_charge_e": 2.5}, "Zn": {"coordination": 3.6, "bond_A": 2.011, "bader_charge_e": 1.09}, "W": {"coordination": 4.0, "bond_A": 1.866, "bader_charge_e": 2.52}, "N": {"coordination": 3.9, "bond_A": 1.889, "bader_charge_e": -2.41}}}, "gap_eV": {"r²SCAN+rVV10": 2.02, "HSE06": 2.89}}}, "changes": {"from": "AlN, stress-free", "the barrier to uniform reversal by the layered hexagonal structure, in meV per formula unit": {"r²SCAN+rVV10": -18.5, "r²SCAN": -17.6, "PBEsol": -18.0, "LDA": -19.0, "HSE06": -17.8, "methods_agree_on_the_sign": "yes"}, "the barrier on the lowest free path found, in meV per formula unit": {"r²SCAN+rVV10": -17.7, "r²SCAN": -17.9, "PBEsol": -16.2, "LDA": -16.0, "HSE06": -18.7, "methods_agree_on_the_sign": "yes"}, "the polarisation that reverses by the layered hexagonal structure, in μC/cm²": {"r²SCAN+rVV10": -1.8, "r²SCAN": -1.7, "PBEsol": -1.7, "LDA": -1.8, "methods_agree_on_the_sign": "yes"}}, "r²SCAN+rVV10_structure_at_the_top_by_the_layered_hexagonal_structure": {"cell_A": [[9.848, 0.0, 0.0], [0.0, 11.372, 0.0], [0.0, 0.0, 8.518]], "fractional_positions": {"Al": "0.0005 0.9991 0.9766; 0.1678 0.2509 0.9743; 0.0011 0.1658 0.2243; 0.1651 0.4154 0.2321; 0.9986 0.9998 0.4763; 0.1639 0.2489 0.4785; 0.9996 0.1653 0.7288; 0.1609 0.4144 0.7211; 0.0004 0.5009 0.9747; 0.1669 0.7499 0.9753; 0.0018 0.6668 0.2249; 0.1673 0.9165 0.2283; 0.9977 0.5016 0.4782; 0.1635 0.7508 0.4774; 0.9990 0.6685 0.7284; 0.1655 0.9167 0.7248; 0.3336 0.9989 0.9723; 0.4992 0.2469 0.9908; 0.3289 0.1632 0.2323; 0.4971 0.4159 0.2354; 0.5012 0.2451 0.4608; 0.3286 0.1627 0.7218; 0.3301 0.5020 0.9819; 0.5005 0.7495 0.9776; 0.3324 0.6688 0.2327; 0.4978 0.9184 0.2288; 0.5024 0.7513 0.4749; 0.3334 0.6737 0.7206; 0.5001 0.9171 0.7246; 0.6661 0.9983 0.9762; 0.8332 0.2502 0.9765; 0.6700 0.1645 0.2268; 0.8368 0.4138 0.2273; 0.6687 0.9985 0.4769; 0.8345 0.2493 0.4766; 0.6712 0.1635 0.7268; 0.8367 0.4150 0.7265; 0.6694 0.5032 0.9959; 0.8331 0.7499 0.9810; 0.8350 0.9184 0.2254; 0.6717 0.5026 0.4562; 0.8352 0.7512 0.4723; 0.6685 0.6731 0.7224; 0.8346 0.9169 0.7277", "Zn": "0.3328 0.9963 0.4805; 0.3259 0.5035 0.4651; 0.6663 0.6732 0.2309", "W": "0.5014 0.4161 0.7173", "N": "0.0006 0.0016 0.2129; 0.1667 0.2504 0.2131; 0.9989 0.1663 0.4642; 0.1563 0.4126 0.4699; 0.9992 0.0013 0.7165; 0.1647 0.2489 0.7163; 0.9997 0.1678 0.9653; 0.1667 0.4174 0.9584; 0.0001 0.4985 0.2129; 0.1675 0.7485 0.2131; 0.9999 0.6648 0.4643; 0.1564 0.9129 0.4646; 0.9979 0.5013 0.7165; 0.1645 0.7498 0.7161; 0.9997 0.6659 0.9652; 0.1644 0.9152 0.9642; 0.3322 0.0014 0.2018; 0.4994 0.2492 0.2192; 0.3330 0.1751 0.4691; 0.5089 0.4120 0.4691; 0.3328 0.9992 0.7299; 0.5014 0.2500 0.7119; 0.3355 0.1706 0.9602; 0.5029 0.4150 0.9603; 0.3337 0.4987 0.2075; 0.4908 0.7538 0.2131; 0.3330 0.6750 0.4708; 0.5101 0.9140 0.4651; 0.3361 0.4983 0.7234; 0.5001 0.7515 0.7155; 0.3332 0.6651 0.9576; 0.5026 0.9157 0.9636; 0.6674 0.0013 0.2132; 0.8340 0.2493 0.2145; 0.6677 0.1663 0.4664; 0.8334 0.4162 0.4675; 0.6681 0.0008 0.7163; 0.8335 0.2500 0.7153; 0.6649 0.1682 0.9635; 0.8312 0.4176 0.9626; 0.6659 0.4903 0.2195; 0.8424 0.7547 0.2158; 0.6687 0.6646 0.4817; 0.8336 0.9179 0.4646; 0.6657 0.4975 0.7115; 0.8364 0.7525 0.7135; 0.6679 0.6636 0.9510; 0.8330 0.9169 0.9649"}}, "run_times": ["one route's r²SCAN+rVV10 relaxations and elastic bands in our DFT code, with starts and steps from PET-MAD (96 atoms): 554 s on 8 vCPUs (AMD EPYC).", "a search for paths with PET-MAD, and its r²SCAN+rVV10 saddles in our DFT code, 2 runs (96 atoms): 2,560 to 6,082 s each on 16 vCPUs (AMD EPYC, Intel Xeon).", "r²SCAN+rVV10 single points in our DFT code, with a search for lower electronic states and Bader charges (96 atoms): 459 s on 8 vCPUs (AMD EPYC).", "the phases, bands and saddle relaxed again in r²SCAN, in our DFT code, with steps from PET-MAD (96 atoms): 296 s on 8 vCPUs (AMD EPYC).", "r²SCAN single points in our DFT code, with a search for lower electronic states (96 atoms): 269 s on 8 vCPUs (Intel Xeon).", "the phases, bands and saddle relaxed again in PBEsol, in our DFT code, with steps from PET-MAD (96 atoms): 428 s on 8 vCPUs (AMD EPYC).", "PBEsol single points in our DFT code, with a search for lower electronic states (96 atoms): 134 s on 8 vCPUs (Intel Xeon).", "the phases, bands and saddle relaxed again in LDA, in our DFT code, with steps from PET-MAD (96 atoms): 270 s on 8 vCPUs (AMD EPYC).", "LDA single points in our DFT code, with a search for lower electronic states (96 atoms): 83 s on 8 vCPUs (Intel Xeon).", "HSE06 single points in our DFT code, with a search for lower electronic states (96 atoms): 59 s on one H100.", "r²SCAN+rVV10 single points in our DFT code, with a search for lower electronic states and Berry phases (96 atoms): 384 s on 8 vCPUs (Intel Xeon).", "r²SCAN single points in our DFT code, with a search for lower electronic states and Berry phases (96 atoms): 289 s on 8 vCPUs (Intel Xeon).", "PBEsol single points in our DFT code, with a search for lower electronic states and Berry phases (96 atoms): 137 s on 8 vCPUs (Intel Xeon).", "LDA single points in our DFT code, with a search for lower electronic states and Berry phases (96 atoms): 104 s on 8 vCPUs (AMD EPYC 9755)."]}